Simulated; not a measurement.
{"material": "amorphous HfAl₂O₅", "defect": "Nb in place of Hf", "method": "These results are calculated by density functional theory, in the hybrid HSE06 unless a key names another functional. The film is modelled by 6 periodic cells, with no surface, which were chosen from 8 for a low energy and a wide gap. First the learned potential PET-MAD-S 1.6 quenched them from the melt at about 70 K/ps, with springs to keep hot anions from pairing. r²SCAN then aged each by keeping whichever of over 100 local disturbances lowered it, and r²SCAN+rVV10 relaxed it to zero stress. Plain r²SCAN then relaxed its atoms once more. Each site is a random Hf atom of a cell. The film only relaxes about the defect, and isn't melted or annealed with it, so an impurity that was there during growth may be bonded otherwise. Our plane-wave PAW DFT code relaxed each charge at fixed volume and spin, first in r²SCAN (500 eV) from distorted starts and from the neighbouring charges' structures, and then in HSE06 (450 eV) from the best of those, at the k-point (¼, ¼, ¼), with Γ too for the band edges. Spin–orbit coupling and zero-point motion are left out. Charged cells have Kumagai and Oba's correction, and vertical levels that of Gake et al., both in our own code, with the film's dielectric constants from perturbation theory in r²SCAN, at Γ in one to three of its cells.", "known_error": "In our tests, mostly on vacancies, H and main-group guests in oxides and nitrides, a site's thermodynamic level in HSE06 moved by 0.05 eV in VASP at the same structures (root mean square), by 0.2 in a cell four times as large, and by 0.2 with 60% more starts, which moved a mean of six sites by 0.1. Most hardly moved, and a few by 1 eV or more. Those starts moved HSE06's vertical levels by 0.4 eV, and formation energies in both HSE06 and r²SCAN by 0.2, apart from two sites in Si₃N₄. Where we compared them, HSE06's gaps of such cells lay from about 1.5 eV under measured ones (SiO₂ and AlN) to about 1 over (Nb₂O₅), so whether a level near an edge is in a real film's gap isn't settled.", "check_against_measurements": "In HSE06, eleven vertical levels in amorphous oxides were 0.9 eV from measured absorption, photoemission and detrapping energies (root mean square), which misses our bar of 0.6, though an absorption also has the attraction that these leave out. The error in a change was 1.2 eV, against 2.1 for predicting none. HSE06's thermodynamic levels in two silicate glasses failed against redox potentials in melts: under 80% of pairs were in order, and changes were worse than predicting none. A melt compensates each charge and these cells don't, and the errors follow the defect's charge, by about 1 eV for each unit.", "definitions": "A level is the Fermi level at which two relaxed charges are equal in energy, whatever barrier lies between them. A vertical level keeps the atoms of its first charge, and has no attraction between electron and hole. Each method's edges are its own highest filled and lowest empty levels of the same cell with nothing added. They can be tail states, and they and the film's own traps can lie on the miscoordinated atoms that a fast quench leaves. U is the level at which a charge gains an electron less that at which it loses one. It is given only at sites where every carrier is on or beside the defect, and the spin on the Nb changes in both steps with no bond between anions made or broken, so its mean needn't be the difference of the mean levels. A carrier counts as spread if under about half of it lies in a sphere of 15 atoms' volume. So small a cell can't hold a shallow, hydrogen-like state. A state with no unpaired electron is spin-restricted. Each method has its own state of each charge, which is the lowest that it found, except that one with a spread carrier has to be 0.7 eV lower to count, and one with a carrier trapped elsewhere 0.5 eV. Charges that weren't tried can be lower, as the film itself can trap further carriers. A bond is any contact within 0.45 Å of the covalent radii's sum that no third atom bridges at over 80°. Formation energies have the Fermi level at the method's own valence edge, and exchange atoms with bcc Nb and hcp Hf. They leave out what the glass itself gained, where undoing the defect shows a gain. If the Nb held all the change, its formal valence would be the charge plus 4. An atom's spin or share is that in its Voronoi cell.", "charges_tried": ["+1", "0", "−1"], "site": "3 of 6", "place_angstrom": [8.48, 0.85, 2.29], "bonds_of_the_Hf_that_was_there_in_r2scan": "O at 2.04, O at 2.04, O at 2.05, O at 2.17, O at 2.17, O at 2.44 Å", "the_host_cells_atoms_by_number_of_bonds_in_r2scan": {"Al": {"4": 9, "5": 15, "6": 4}, "Hf": {"6": 4, "7": 8, "8": 2}, "O": {"2": 1, "3": 47, "4": 22}}, "structure_before_relaxing_made_from_the_r2scan_host": {"lattice_angstrom": [[10.481, 0.263, -0.038], [0.264, 10.59, -0.136], [-0.039, -0.135, 10.837]], "positions_angstrom": {"Al1": [2.54, 3.18, 4.39], "Al2": [7.61, 3.88, 3.61], "Al3": [4.09, 4.8, 6.17], "Al4": [2.14, 8.14, 10.09], "Al5": [4.67, 5.15, 3.28], "Al6": [9.76, 1.92, 10.57], "Al7": [1.59, 0.49, 8.94], "Al8": [3.72, 10.26, 3.5], "Al9": [9.7, 6.68, 6.04], "Al10": [6.31, 9.16, 2.06], "Al11": [3.95, 3.42, 10.56], "Al12": [9.69, 4.06, 1.84], "Al13": [10.24, 7.91, 8.89], "Al14": [7.59, 6.3, 1.47], "Al15": [4.96, 1.39, 8.42], "Al16": [0.6, 8.87, 3.81], "Al17": [2.54, 2.82, 7.79], "Al18": [7.03, 5.8, 5.54], "Al19": [2.71, 5.88, 8.88], "Al20": [3.35, 7.82, 2.44], "Al21": [9.65, 8.5, 0.91], "Al22": [8.26, 8.24, 3.76], "Al23": [1.1, 8.61, 6.72], "Al24": [0.82, 0.79, 4.53], "Al25": [1.73, 5.48, 1.15], "Al26": [1.81, 6.0, 4.28], "Al27": [3.59, 10.35, 6.35], "Al28": [10.05, 3.88, 5.13], "Hf29": [7.59, 8.49, 7.12], "Hf30": [4.67, 6.72, 10.85], "Hf31": [1.92, 1.95, 1.38], "Hf32": [9.55, 1.03, 7.12], "Hf33": [7.17, 3.52, 10.49], "Hf34": [4.58, 7.74, 7.24], "Hf35": [7.5, 0.05, 9.79], "Hf36": [7.74, 6.49, 9.3], "Hf37": [5.11, 1.92, 2.23], "Hf38": [4.42, 10.18, 0.06], "Hf39": [10.28, 4.29, 8.42], "Hf40": [7.05, 3.12, 7.06], "Hf41": [6.4, 0.3, 5.38], "O42": [5.92, 7.19, 5.9], "O43": [7.96, 4.56, 1.71], "O44": [9.86, 8.2, 7.03], "O45": [2.31, 8.97, 3.36], "O46": [3.54, 5.99, 7.27], "O47": [9.78, 6.16, 9.02], "O48": [5.51, 3.45, 0.78], "O49": [1.46, 7.47, 8.39], "O50": [1.8, 4.37, 8.51], "O51": [10.19, 2.38, 1.48], "O52": [0.83, 7.2, 5.14], "O53": [5.82, 8.59, 0.39], "O54": [3.98, 3.45, 3.28], "O55": [5.61, 10.54, 9.31], "O56": [8.08, 6.46, 7.06], "O57": [5.83, 0.27, 1.38], "O58": [9.23, 0.88, 9.25], "O59": [10.29, 5.06, 6.48], "O60": [0.83, 10.07, 7.77], "O61": [8.57, 6.69, 4.64], "O62": [2.51, 3.87, 0.84], "O63": [0.13, 5.12, 1.5], "O64": [9.0, 2.91, 7.6], "O65": [8.76, 10.03, 0.68], "O66": [7.3, 4.57, 8.74], "O67": [1.02, 1.2, 10.51], "O68": [7.99, 1.82, 0.42], "O69": [9.35, 3.62, 10.21], "O70": [10.23, 0.31, 3.19], "O71": [5.78, 4.56, 6.37], "O72": [2.15, 6.3, 10.61], "O73": [7.14, 7.6, 2.54], "O74": [0.38, 8.28, 10.57], "O75": [5.58, 1.7, 6.75], "O76": [7.02, 2.29, 3.01], "O77": [7.91, 10.47, 7.52], "O78": [7.94, 1.5, 5.73], "O79": [4.77, 8.89, 3.0], "O80": [2.9, 8.75, 6.54], "O81": [3.98, 2.82, 8.86], "O82": [4.47, 6.33, 1.99], "O83": [0.94, 2.09, 8.15], "O84": [2.09, 6.49, 2.61], "O85": [7.81, 9.14, 5.25], "O86": [3.59, 5.64, 4.64], "O87": [0.47, 9.8, 5.34], "O88": [3.74, 1.65, 11.16], "O89": [6.23, 7.64, 8.49], "O90": [0.09, 1.95, 5.62], "O91": [8.02, 4.15, 5.43], "O92": [2.73, 9.84, 9.73], "O93": [4.16, 5.06, 9.86], "O94": [9.83, 8.37, 2.75], "O95": [8.5, 8.55, 9.11], "O96": [3.12, 0.86, 7.83], "O97": [5.28, 9.72, 6.41], "O98": [4.96, 0.77, 4.01], "O99": [6.61, 2.11, 9.07], "O100": [3.21, 0.46, 2.07], "O101": [6.57, 5.88, 0.04], "O102": [3.09, 3.32, 6.12], "O103": [1.64, 2.03, 3.42], "O104": [3.3, 8.44, 0.77], "O105": [1.22, 4.37, 4.44], "O106": [2.6, 0.41, 5.05], "O107": [7.59, 10.04, 3.11], "O108": [8.67, 7.14, 0.4], "O109": [3.78, 7.56, 9.22], "O110": [6.33, 5.11, 3.8], "O111": [9.38, 3.67, 3.52], "Nb112": [8.48, 0.85, 2.29]}}, "gap_in_hse06_ev": 5.73, "gap_in_r2scan_ev": 4.53, "levels": [{"charges": "+1/0", "above_valence_edge_in_hse06_ev": 3.49, "below_conduction_edge_in_hse06_ev": 2.24, "above_valence_edge_in_r2scan_ev": 2.76}, {"charges": "0/−1", "above_valence_edge_in_hse06_ev": 4.59, "below_conduction_edge_in_hse06_ev": 1.14, "above_valence_edge_in_r2scan_ev": 3.76}], "vertical_levels": [{"from_charge": "+1", "to_charge": "0", "above_valence_edge_in_hse06_ev": 4.84, "below_conduction_edge_in_hse06_ev": 0.89}, {"from_charge": "0", "to_charge": "+1", "above_valence_edge_in_hse06_ev": 2.13, "below_conduction_edge_in_hse06_ev": 3.6}, {"from_charge": "−1", "to_charge": "0", "above_valence_edge_in_hse06_ev": 2.88, "below_conduction_edge_in_hse06_ev": 2.85}], "u_by_charge_in_hse06_ev": {"0": 1.1}, "states_in_hse06": [{"charge": "+1", "unpaired_electrons": 0, "lowest_of_the_charges_tried_at_fermi_levels": "below 3.49 eV", "formation_energy_in_r2scan_ev": 0.36, "correction_included_in_hse06_ev": -0.01, "bonds_of_the_added_Nb": "O at 1.79, O at 1.90, O at 1.99, O at 2.03, O at 2.05, O at 2.53 Å", "unpaired_electrons_tried_in_either_method": [0], "starts": {"HSE06": 1, "r²SCAN": 7}, "largest_force_ev_per_angstrom": 0.033, "relaxed_positions_of_atoms_that_moved_over_0.15_angstrom": {"Al1": [2.55, 2.93, 4.44], "Al12": [9.74, 4.2, 1.88], "Al16": [0.77, 8.41, 3.9], "Al24": [0.7, 0.66, 4.48], "Al26": [1.87, 5.8, 4.26], "Hf41": [6.32, 0.35, 5.51], "O51": [10.39, 2.68, 1.38], "O52": [0.86, 7.01, 5.08], "O63": [0.09, 5.32, 1.49], "O70": [9.76, 0.72, 3.15], "O87": [0.49, 9.65, 5.14], "O103": [1.6, 1.84, 3.39], "O105": [1.28, 4.18, 4.41], "Nb112": [8.22, 0.77, 2.25]}}, {"charge": "0", "unpaired_electrons": 1, "carriers": "on or beside the defect", "lowest_of_the_charges_tried_at_fermi_levels": "above 3.49 eV and below 4.59 eV", "formation_energy_in_r2scan_ev": 3.11, "bonds_of_the_added_Nb": "O at 1.81, O at 2.05, O at 2.06, O at 2.14, O at 2.17, O at 2.67 Å", "atoms_with_most_spin": [{"atom": "Nb112", "spin": 0.8}], "unpaired_electrons_tried_in_either_method": [1], "starts": {"HSE06": 1, "r²SCAN": 8}, "largest_force_ev_per_angstrom": 0.034, "relaxed_positions_of_atoms_that_moved_over_0.15_angstrom": {"Al1": [2.57, 3.01, 4.41], "Al16": [0.73, 8.46, 3.91], "Al26": [1.85, 5.83, 4.24], "O51": [10.29, 2.52, 1.44], "O52": [0.85, 7.03, 5.06], "O70": [9.93, 0.6, 3.24], "O87": [0.52, 9.65, 5.22], "O105": [1.26, 4.22, 4.42]}}, {"charge": "−1", "unpaired_electrons": 2, "carriers": "on or beside the defect", "lowest_of_the_charges_tried_at_fermi_levels": "above 4.59 eV", "formation_energy_in_r2scan_ev": 6.87, "correction_included_in_hse06_ev": 0.24, "bonds_of_the_added_Nb": "O at 2.09, O at 2.16, O at 2.21, O at 2.21, O at 2.28, O at 2.32 Å", "atoms_with_most_spin": [{"atom": "Nb112", "spin": 1.59}], "unpaired_electrons_tried_in_either_method": [0, 2], "starts": {"HSE06": 1, "r²SCAN": 11}, "largest_force_ev_per_angstrom": 0.044, "relaxed_positions_of_atoms_that_moved_over_0.15_angstrom": {"O70": [10.41, 0.27, 3.14], "Nb112": [8.61, 0.97, 2.33]}}]}